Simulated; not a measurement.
{"formula": "Y4PTeSe2", "space_group": "P2/m", "property": "electric field gradients and quadrupole couplings", "method": {"name": "r²SCAN+rVV10", "program": "dft", "known_error": "In our tests on 74 crystals, 83 quadrupole couplings of various elements lay typically 10% from the measured ones, and within 25% four times in five, though small ones can be far off."}, "notes": ["The gradients are for atoms at rest. Vzz is the tensor's principal value of largest size. A site's number counts its element's sites in the structure's order.", "Spin–orbit coupling is left out, which can move the gradients at and beside Te. In our tests it moved some heavy elements' by next to nothing, and Bi's in Bi₂Se₃ by over half."], "caution": "Some of these results are doubtful; see the notes after them.", "structure": {"cell": {"a": 7.08, "b": 4.089, "c": 7.263, "beta": 109.16}, "sites": [["Y", "2m", 0.2551, 0, 0.7813], ["Y", "2n", 0.238, 0.5, 0.2222], ["P", "1a", 0, 0, 0], ["Te", "1f", 0, 0.5, 0.5], ["Se", "1e", 0.5, 0.5, 0], ["Se", "1g", 0.5, 0, 0.5]], "relaxed_in": "r²SCAN+rVV10", "starting_structure": "a calculated one from the Alexandria database"}, "values": {"sites": {"Y1": {"Vzz_1e21_V_per_m2": -1.01, "asymmetry": 0.05}, "Y2": {"Vzz_1e21_V_per_m2": 1.21, "asymmetry": 0.51}, "P": {"Vzz_1e21_V_per_m2": 0.27, "asymmetry": 0.21, "Vzz_axis": "at 78° to its shortest bond (to Y)"}, "Te": {"Vzz_1e21_V_per_m2": 2.84, "asymmetry": 0.13}, "Se1": {"Vzz_1e21_V_per_m2": -0.82, "asymmetry": 0.08}, "Se2": {"Vzz_1e21_V_per_m2": 2.9, "asymmetry": 0.18}}}, "ground_state": {"method": "r²SCAN+rVV10", "program": "dft", "energy_above_hull_meV_per_atom": 42, "magnetic_order": "none"}, "notes_on_the_results": {"notes": ["By Löwdin's projections, P's p orbital along the axis of Vzz holds 1.36 electrons, and the two across it 1.35 each on average. These counts move charge from anions to cations, so they compare only between sites with like neighbours, and to about 0.03 electron. In our tests an imbalance of under 0.2 electron followed the gradient poorly.", "At Y1, Y2, Te, Se1 and Se2, a coarser mesh of k-points may change the gradient by up to a quarter, or by 0.04 × 10²¹ V/m² where it is small."]}, "run_times": {"this_property": ["r²SCAN+rVV10 single point with electric field gradients, 2 runs (8 atoms): 18 s (960 k-points) and 37 s (1,920 k-points) on 16 vCPUs (AMD EPYC).", "r²SCAN+rVV10 single point (8 atoms, 420 k-points): 18 s on 16 vCPUs (AMD EPYC).", "Together these used 19 vCPU-minutes."]}}